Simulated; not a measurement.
{"formula": "Y5SnSe4", "space_group": "I4/m", "property": "optical response and colour of a metal", "method": {"name": "r²SCAN+rVV10", "program": "dft", "known_error": "In our tests on 21 metals, its reflectance near 633 nm missed the measured one by 4 percentage points in the median, but by 19 to 28 in copper, TiN and AuAl₂, and in an earlier test by 38 in VN."}, "notes": ["The spectrum is that of independent particles, without local fields or spin–orbit coupling. The free electrons' damping isn't calculated, but taken as 0.1 eV. The transitions between bands are smeared by 0.1 eV, and their lifetimes, which would smooth peaks and dips, are left out.", "A reflectance is a flat surface's at normal incidence, and the colour is that of its mirror reflection in daylight. They and ε are means over polarisations. The film is free-standing and has that mean ε, and the sunlight is AM1.5G. The sphere is far smaller than the wavelength, and a value for a range is a mean over photon energy. The dip is the lowest clear local minimum from 390 to 750 nm, and its place is only rough.", "The lowest plasmon is taken as the first energy at which ε₁ rises through zero with an ε₂ under 2, or under 5 if that zero is sharp. The strongest peak of energy loss can lie far higher. Over 8 eV ε₁ often grazes zero, so the plasmon can be many eV wide, and another zero could have counted. Its energy hasn't been tested against measurement."], "values": {"unscreened_plasma_energy_of_free_electrons_eV": 4.54, "least_unscreened_plasma_energy_over_polarisations_eV": 4.37, "polarisation_of_plasmon_and_onset": "along c", "lowest_plasmon_eV": 16.37, "interband_onset_eV": null, "reflectance_percent": {"450 nm": 32, "550 nm": 29, "633 nm": 24, "650 nm": 23}, "permittivity_at_633_nm": {"ε1": 3.7, "ε2": 5.1}, "dip_in_reflectance": {"wavelength_nm": 720, "reflectance_percent": 18}, "interband_ε2": {"0.5 eV": 27, "0.75 eV": 8.4, "1 eV": 3.4, "1.25 eV": 2.0, "1.5 eV": 2.2, "2 eV": 5.1, "3 eV": 6.9, "5 eV": 6.7}, "colour_CIELAB": {"L*": 60, "a*": -3, "b*": -5, "C*": 6}, "sunlight_absorbed_by_an_opaque_piece_percent": 51, "daylight_through_a_10_nm_film_percent": 53, "width_of_hyperbolic_range_eV": 0.0, "absorption_of_a_small_sphere_in_water_um2_per_um3": {"400 to 700 nm": 19, "700 to 1350 nm": 21}, "mean_interband_ε2_from_800_to_2500_nm": 6.5}, "structure": {"cell": {"a": 9.241, "c": 5.849}, "sites": [["Y", "2a", 0, 0, 0], ["Y", "8h", 0.1962, 0.3991, 0], ["Sn", "2b", 0, 0, 0.5], ["Se", "8h", 0.1017, 0.6987, 0]], "relaxed_in": "r²SCAN+rVV10", "starting_structure": "a calculated one from the Alexandria database"}, "ground_state": {"method": "r²SCAN+rVV10", "program": "dft", "energy_above_hull_meV_per_atom": 2, "magnetic_order": "none"}, "notes_on_the_results": {"notes": ["The free electrons' plasma energy is 4.54 eV (4.4 across c and 4.9 along c). The plasmon is given for light polarised along c, where the crystal conducts best. That polarisation's ε₁ first rises through zero at 1.61 eV, but with an ε₂ of 3.3 that is too damped to count as a plasmon. With such a loss a zero counts only if its width is under a fifth of its energy, and this one's width is 0.41 eV. The lowest zero that is sharp, or has little loss, is the plasmon at 16.37 eV. By axis, the lowest plasmons are: 1.63 eV across c and none under 8 eV (a zero at 1.61 eV is too damped) along c.", "Up to 8 eV, the mean ε₂ of the transitions between bands has local peaks of 7.5 at 2.7 eV and 7.3 at 6.4 eV. For light polarised along c, the ε₂ of the transitions between bands is already over 1 at 0.3 eV, the lowest energy that is looked at, so no onset is given. A clear window, in which it stays under 1 just above the plasmon, is looked for only where the plasmon lies under 5 eV.", "At 633 nm, depending on the polarisation, it reflects 22% across c and 27% along c, a contrast of 5 points.", "Between 0.5 and 5 eV, a small sphere of it in water absorbs with its most prominent peak at 1.44 eV, where its cross-section for each volume is 58 μm² per μm³ and ε is −3.7 + 2.5i for the polarisation that absorbs most. The sphere's plasmon needs ε₁ near −3.5 and a small ε₂.", "From 7.23 eV to 7.29 eV, ε₁ is negative for one polarisation and positive for another. But to count as hyperbolic it has to be larger in size than ε₂ in both, and no such range is 0.05 eV wide. Within that stretch it comes nearest at 7.26 eV, where ε is −0.12 + 6.9i across c and 0.13 + 6.7i along c."]}, "run_times": {"this_property": ["r²SCAN+rVV10 single point with independent-particle optics (10 atoms, 256 k-points, 128-point k-mesh for the optics, 164 bands, k·p interpolation between the k-points): 89 s on 4 vCPUs (AMD EPYC)."]}}